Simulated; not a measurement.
{"formula": "TiMoSb4", "space_group": "Cm", "property": "electric field gradients and quadrupole couplings", "method": {"name": "r²SCAN", "program": "dft", "known_error": "In our tests on 74 crystals, 83 quadrupole couplings of various elements lay typically 10% from the measured ones, and within 25% four times in five, though small ones can be far off."}, "notes": ["The gradients are for atoms at rest. Vzz is the tensor's principal value of largest size. A coupling is the size of eQVzz/h, for the isotope's tabulated quadrupole moment Q (Stone, IAEA, INDC(NDS)-0833, 2021). A site's number counts its element's sites in the structure's order.", "Spin–orbit coupling is left out, which can move the gradients at and beside Sb. In our tests it moved some heavy elements' by next to nothing, and Bi's in Bi₂Se₃ by over half."], "caution": "Some of these results are doubtful; see the notes after them.", "structure": {"cell": {"a": 10.189, "b": 3.626, "c": 8.271, "beta": 120.09}, "sites": [["Ti", "2a", 0, 0, 0], ["Mo", "2a", 0.3032, 0, 0.382], ["Sb", "2a", 0.2996, 0, 0.7254], ["Sb", "2a", 0.5571, 0, 0.3005], ["Sb", "2a", 0.7505, 0, 0.088], ["Sb", "2a", 0.9981, 0, 0.65]], "relaxed_in": "r²SCAN", "starting_structure": "a calculated one from the Alexandria database"}, "values": {"sites": {"Ti": {"Vzz_1e21_V_per_m2": -2.72, "asymmetry": 0.15, "isotope": "49Ti", "quadrupole_coupling_size_MHz": 16.3, "highest_NQR_line_MHz": 3.48}, "Mo": {"Vzz_1e21_V_per_m2": -7.07, "asymmetry": 0.78, "isotope": "95Mo", "quadrupole_coupling_size_MHz": 3.76, "highest_NQR_line_MHz": 1.03}, "Sb1": {"Vzz_1e21_V_per_m2": 21.0, "asymmetry": 0.65, "Vzz_axis": "at 21° to its shortest bond (to Sb)", "isotope": "121Sb", "quadrupole_coupling_size_MHz": 276, "highest_NQR_line_MHz": 77.3}, "Sb2": {"Vzz_1e21_V_per_m2": -13.5, "asymmetry": 0.06, "Vzz_axis": "at 39° to its shortest bond (to Ti)", "isotope": "121Sb", "quadrupole_coupling_size_MHz": 178, "highest_NQR_line_MHz": 53.2}, "Sb3": {"Vzz_1e21_V_per_m2": -10.1, "asymmetry": 0.5, "Vzz_axis": "towards a neighbouring Ti", "isotope": "121Sb", "quadrupole_coupling_size_MHz": 133, "highest_NQR_line_MHz": 38.1}, "Sb4": {"Vzz_1e21_V_per_m2": -23.7, "asymmetry": 0.28, "Vzz_axis": "at 47° to its shortest bond (to Mo)", "isotope": "121Sb", "quadrupole_coupling_size_MHz": 311, "highest_NQR_line_MHz": 92.0}}}, "ground_state": {"method": "r²SCAN", "program": "dft", "energy_above_hull_meV_per_atom": 0, "magnetic_order": "none"}, "notes_on_the_results": {"notes": ["By Löwdin's projections, Sb1's p orbital along the axis of Vzz holds 0.97 electrons, and the two across it 1.20 each on average; Sb2's p orbital along the axis of Vzz holds 1.22 electrons, and the two across it 1.08 each on average; Sb4's p orbital along the axis of Vzz holds 1.26 electrons, and the two across it 1.01 each on average. These counts move charge from anions to cations, so they compare only between sites with like neighbours, and to about 0.03 electron. In our tests such counts followed large changes of a gradient, but not always those of about 10%.", "At Ti and Mo, a coarser mesh of k-points may change the gradient by up to a quarter, or by 0.04 × 10²¹ V/m² where it is small.", "The remaining notes are on the crystal's structure and ground state.", "The ground state's bands, in r²SCAN, touch or overlap only slightly, and that functional can close a real gap."]}, "run_times": {"this_property": ["r²SCAN single point with electric field gradients, 2 runs (6 atoms): 24 s (1,512 k-points) and 42 s (3,267 k-points) on 16 vCPUs (AMD EPYC).", "r²SCAN single point (6 atoms, 756 k-points): 66 s on 4 vCPUs (AMD EPYC).", "Together these used 22 vCPU-minutes."]}}